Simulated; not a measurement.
{"formula": "KCu4Cl7", "space_group": "Pmn2_1", "property": "magnetic ground state among collinear orders", "method": {"name": "r²SCAN+U+rVV10 (U = 3 eV on Cu)", "program": "dft", "known_error": "It can choose the wrong order, or give one to a crystal that really has none, and on three antiferromagnets of divalent Cu in our tests, r²SCAN with a U made the strongest coupling 1.3 to 1.9 times the measured one. Its competing phases and elements may have used any of our builds. Put on one zero, their energies agreed within 0.13 meV per atom in nine of ten, but about one magnetic run in fifty ended in another state."}, "notes": ["The moments are spins alone, and a site's is that within a sphere whose radius is about 0.4 of its atom's shortest bond.", "A label such as Cu1 counts that element's sites, in the structure's order."], "caution": "Some of these results are doubtful; see the notes after them.", "values": {"magnetic_order": "ferromagnetic", "kind_of_order_is_decided_in_this_method": false, "net_moment_μB_per_formula_unit": 2.0, "magnetisation_T": 0.086, "site_moments_μB": {"Cu1": 0.32, "Cu2": 0.34, "Cl1": 0.12, "Cl2": 0.08, "Cl3": 0.06, "Cl4": 0.07}, "spin_polarisation_at_fermi_level_percent": -100, "whole_band_gap_of_the_insulating_spin_eV": 4.22, "list_of_orders": [{"order": "parallel spins", "energy_meV_per_magnetic_atom": 0}, {"order": "spins opposed in none of the Cu1–Cu2 pairs at 3.40 Å, none at 3.54 Å, none of the Cu2–Cu2 pairs at 3.64 Å and all of the Cu1–Cu1 pairs at 3.77 Å", "energy_meV_per_magnetic_atom": 2.1}, {"order": "spins opposed in none of the Cu1–Cu2 pairs at 3.40 Å, half at 3.54 Å, half of the Cu2–Cu2 pairs at 3.64 Å and none of the Cu1–Cu1 pairs at 3.77 Å", "energy_meV_per_magnetic_atom": 3.6}, {"order": "spins opposed in all of the Cu1–Cu2 pairs at 3.40 Å, none at 3.54 Å, none of the Cu2–Cu2 pairs at 3.64 Å and none of the Cu1–Cu1 pairs at 3.77 Å", "energy_meV_per_magnetic_atom": 34}]}, "structure": {"cell": {"a": 15.441, "b": 5.942, "c": 5.892}, "sites": [["K", "2a", 0, 0.1824, 0], ["Cu", "4b", 0.1221, 0.647, 0.395], ["Cu", "4b", 0.2521, 0.8206, 0.9329], ["Cl", "2a", 0, 0.8115, 0.5151], ["Cl", "4b", 0.1147, 0.2909, 0.514], ["Cl", "4b", 0.1165, 0.7188, 0.0129], ["Cl", "4b", 0.2529, 0.8008, 0.5251]], "relaxed_in": "r²SCAN+U+rVV10 (U = 3 eV on Cu)", "starting_structure": "a calculated one from the Alexandria database"}, "ground_state": {"method": "r²SCAN+U+rVV10", "program": "dft", "energy_above_hull_meV_per_atom": 33}, "notes_on_the_results": {"notes": ["By their coarse meshes of k-points, the list's energies can be several meV off.", "The polarisation is averaged over about 0.1 eV, and is negative since it favours the minority spin.", "The crystal's relaxation moved far from the starting structure.", "The magnetic order is undecided, since the lowest states are too close to rank with confidence. One of them has opposed spins and no net moment, and the values are for another.", "This is the lowest state found from 51 collinear starts. The list's distances and energies, per Cu, are from rougher runs with fewer k-points, on the structure relaxed from parallel spins. With the full k-points, and relaxed only where that promised a gain, the best other state lies 2.1 meV per Cu higher. The list leaves out further states, from +3.8 up.", "The electrons with a U may settle in several states, and this is the lowest that a search found in this cell.", "It is a half-metal, with its gap in the majority spin.", "The crystal comes out as a metal with its U, which suits insulators: a U favours moments, and an order of charges or orbitals that would open a gap can be missed."]}}